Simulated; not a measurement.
{"formula": "Y2Fe15Al2", "space_group": "R-3m", "property": "magnetic ground state among collinear orders", "method": {"name": "r²SCAN", "program": "dft", "known_error": "On metals of V to Ni other than oxides and halides in our tests, it told rightly whether a magnet has a net moment or is an antiferromagnet in 82 of 96, made strong magnets' net moments 14% too large on average, and gave moments to 13 of 22 that have no magnetic order. Its competing phases and elements may have used any of our builds. Put on one zero, their energies agreed within 0.13 meV per atom in nine of ten, but about one magnetic run in fifty ended in another state."}, "notes": ["The moments are spins alone, and a site's is that within a sphere whose radius is about 0.4 of its atom's shortest bond.", "A label such as Fe1 counts that element's sites, in the structure's order.", "Moments that are too large can reverse the polarisation's sign, as they do in iron.", "r²SCAN puts the magnetic metals Cr, Fe and Co too low in energy beside many of their compounds, so one that has been made can seem unstable, most of all where that element is among its competing phases.", "In our tests r²SCAN made most magnetic metals' net moments too large, a few by over half. A weak moment can be several times too large, and even a large one may not be real."], "caution": "Some of these results are doubtful; see the notes after them.", "structure": {"cell": {"a": 8.589, "c": 12.495}, "sites": [["Y", "6c", 0, 0, 0.3474], ["Fe", "9d", 0.5, 0, 0.5], ["Fe", "18f", 0.2955, 0, 0], ["Fe", "18h", 0.1667, 0.8333, 0.4902], ["Al", "6c", 0, 0, 0.1035]], "relaxed_in": "r²SCAN", "starting_structure": "a calculated one from the Alexandria database"}, "values": {"magnetic_order": "ferromagnetic", "kind_of_order_is_decided_in_this_method": true, "net_moment_μB_per_formula_unit": 36.7, "magnetisation_T": 1.61, "site_moments_μB": {"Y": -0.38, "Fe1": 2.49, "Fe2": 2.8, "Fe3": 2.77, "Al": -0.14}, "spin_polarisation_at_fermi_level_percent": -41, "list_of_orders": [{"order": "parallel spins", "energy_meV_per_magnetic_atom": 0}, {"order": "spins opposed in half of the Fe1–Fe2 pairs at 2.45 Å, none of the Fe1–Fe3 pairs at 2.48 Å and none of the Fe2–Fe2 pairs at 2.54 Å", "energy_meV_per_magnetic_atom": 136}, {"order": "spins opposed in half of the Fe1–Fe2 pairs at 2.45 Å, none of the Fe1–Fe3 pairs at 2.48 Å and all of the Fe2–Fe2 pairs at 2.54 Å", "energy_meV_per_magnetic_atom": 203}, {"order": "spins opposed in all of the Fe1–Fe2 pairs at 2.45 Å, none of the Fe1–Fe3 pairs at 2.48 Å and none of the Fe2–Fe2 pairs at 2.54 Å", "energy_meV_per_magnetic_atom": 293}]}, "ground_state": {"method": "r²SCAN", "program": "dft", "energy_above_hull_meV_per_atom": 60}, "notes_on_the_results": {"notes": ["By their coarse meshes of k-points, the list's energies can be several meV off.", "The polarisation is averaged over about 0.1 eV, and is negative since it favours the minority spin.", "The opposed moments on Y are too small to count in the order's name, and over 0.5 μB they would make it ferrimagnetic.", "This is the lowest state found from 13 collinear starts. The list's distances and energies, per Fe, are from rougher runs with fewer k-points, on the structure relaxed from parallel spins. With the two compared states relaxed and with the full k-points, the best other state lies 116 meV per Fe higher. The list leaves out further states, from +215 up."]}}